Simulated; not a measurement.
{"formula": "Co2Al5", "space_group": "P6_3/mmc", "property": "relaxed structure and ground state", "method": {"name": "r²SCAN", "program": "VASP 6.6.1", "in_general": "The crystal is relaxed with density functional theory in VASP, a plane-wave PAW code, using r²SCAN, a meta-GGA functional, with spin. DFT starts from a learned potential's guess (PET-MAD or PET-OMat) where that lies near the starting structure, and from the starting structure too where the guess goes far. A few collinear magnetic orders are tried wherever a moment survives, and the relaxation keeps the starting symmetry unless such an order lowers it. All this is at 0 K, for perfectly ordered crystals, without zero-point energy, spin–orbit coupling, a Hubbard U or long-range dispersion forces. VASP gives the energies, forces and stresses, and our own optimiser moves the atoms and the cell, with the stress corrected for the finite cutoff.", "caveats": ["r²SCAN puts the magnetic metals Cr, Fe and Co too low in energy beside many of their compounds, so one that has been made can seem unstable, most of all where that element is among its competing phases. In our tests, the formation energies of CoSb, Co₂P, Zr₂Co, HfCo₂, FeGe, FeSi and Cr₃Si lay about 0.1 to 0.2 eV per atom above measured ones, but those of Pt's alloys with Cr or Fe (CrPt₃, FePt, FePt₃ and Fe₃Pt) lay about as far below."]}, "notes": ["r²SCAN puts the magnetic metals Cr, Fe and Co too low in energy beside many of their compounds, so one that has been made can seem unstable, most of all where that element is among its competing phases. In our tests, the formation energies of CoSb, Co₂P, Zr₂Co, HfCo₂, FeGe, FeSi and Cr₃Si lay about 0.1 to 0.2 eV per atom above measured ones, but those of Pt's alloys with Cr or Fe (CrPt₃, FePt, FePt₃ and Fe₃Pt) lay about as far below."], "values": {"volume_Å3_per_atom": 13.43, "density_g_per_cm3": 4.46, "formation_energy_eV_per_atom": -0.41, "cohesive_energy_eV_per_atom": 4.32, "band_gap_eV": 0.0, "magnetic_order": "none"}, "structure": {"cell": {"a": 7.602, "c": 7.514}, "sites": [["Co", "2c", "1/3", "2/3", 0.25], ["Co", "6h", 0.8732, 0.7464, 0.25], ["Al", "2a", 0, 0, 0], ["Al", "6h", 0.5318, 0.0636, 0.25], ["Al", "12k", 0.1939, 0.3878, 0.0608]], "relaxed_in": "r²SCAN", "starting_structure": "a measured one from the Crystallography Open Database", "before_relaxation": {"space_group": "P6_3/mmc", "cell": {"a": 7.656, "c": 7.539}, "sites": [["Co", "2c", "1/3", "2/3", 0.25], ["Co", "6h", 0.872, 0.744, 0.25], ["Al", "2a", 0, 0, 0], ["Al", "6h", 0.533, 0.066, 0.25], ["Al", "12k", 0.196, 0.392, 0.061]]}}, "measured": ["Measured at an unlisted temperature: a = 7.656 Å and c = 7.539 Å (Bradley and Cheng, Zeitschrift für Kristallographie, 1938; COD 1010445). Cells that old were often given in kX units, and so may be 0.2% too short. The relaxed volume is 1.7% smaller. In the measured cell, the relaxed fractional coordinates put every atom within 0.03 Å of its measured place."], "notes_on_the_results": {"notes": ["Relaxed Co₂Al₅: space group P6_3/mmc, 28 atoms in the primitive cell, 13.43 Å³ per atom, 4.46 g/cm³", "Neighbours: Co1 has 9 Al (6 at 2.32 and 3 at 2.61 Å). Co2 has 10 Al at 2.39 to 2.66 Å and 2 Co at 2.89 Å [icosahedron]. Al1 has 6 Co at 2.51 Å and 6 Al at 2.59 Å [icosahedron]. Al2 has 3 Co (2 at 2.39 and 1 at 2.61 Å) and 10 Al (4 at 2.72, 4 at 2.95 and 2 at 3.08 Å). Al3 has 4 Co (1 at 2.32, 1 at 2.50 and 2 at 2.66 Å) and 8 Al at 2.59 to 2.95 Å.", "Formation energy: −0.410 eV per atom, from ferromagnetic fcc Co (space group Fm-3m, lower in r²SCAN than its usual form) and fcc Al (space group Fm-3m).", "Magnetism: no moments. No lower state came from starting with parallel or opposed spins.", "Band gap (r²SCAN): none, so it is a metal. The density of states at the Fermi level, averaged over about 0.1 eV, is 0.12 per eV per atom."]}, "run_times": {"this_calculation": ["The learned potential PET-OMat, first guess at the structure, which DFT may not use (28 atoms): 12 s on 4 vCPUs (AMD EPYC).", "VASP, r²SCAN single point, 3 runs (28 atoms, light settings): from 10 min (5×5×5 k-mesh) to 13 min (150 k-points) on 4 vCPUs (AMD EPYC), summing to 35 min.", "VASP, r²SCAN single point, 7 runs: from 8.3 min (28 atoms, 5×5×5 k-mesh, spin-polarised, light settings) to 36 min (56 atoms, 75 k-points, spin-polarised, light settings) on 16 vCPUs, summing to 91 min.", "The learned potential PET-OMat, finite-difference Hessian to precondition DFT's relaxation (28 atoms): 9 s on 4 vCPUs (Intel Xeon).", "VASP, r²SCAN relaxation (28 atoms, 4×4×4 k-mesh, 3 steps): 13 min on 16 vCPUs (AMD EPYC).", "VASP, r²SCAN single point with band energies (28 atoms, 150 k-points, bands at 56 k-points): 24 min on 16 vCPUs (AMD EPYC).", "Together these used 37 vCPU-hours."]}}